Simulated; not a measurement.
{"material": "amorphous Sc₂O₃", "defect": "Ga in place of Sc", "method": "These results are calculated by density functional theory, in the hybrid HSE06 unless a key names another functional. The film is modelled by 6 periodic cells, with no surface, which were chosen from 11 for a low energy and a wide gap. First the learned potential PET-MAD-S 1.6 quenched them from the melt at about 300 K/ps, with springs to keep hot anions from pairing. r²SCAN then aged each by keeping whichever of over 100 local disturbances lowered it, and r²SCAN+rVV10 relaxed it to zero stress. Plain r²SCAN then relaxed its atoms once more. Each site is a random Sc atom of a cell. The film only relaxes about the defect, and isn't melted or annealed with it, so an impurity that was there during growth may be bonded otherwise. Our plane-wave PAW DFT code relaxed each charge at fixed volume and spin, first in r²SCAN (500 eV) from distorted starts and from the neighbouring charges' structures, and then in HSE06 (450 eV) from the best of those, at Γ. Spin–orbit coupling and zero-point motion are left out. Charged cells have Kumagai and Oba's correction, and vertical levels that of Gake et al., both in our own code, with the film's dielectric constants from perturbation theory in r²SCAN, at Γ in one to three of its cells.", "known_error": "In our tests, mostly on vacancies, H and main-group guests in oxides and nitrides, a site's thermodynamic level in HSE06 moved by 0.05 eV in VASP at the same structures (root mean square), by 0.2 in a cell four times as large, and by 0.2 with 60% more starts, which moved a mean of six sites by 0.1. Most hardly moved, and a few by 1 eV or more. Those starts moved HSE06's vertical levels by 0.4 eV, and formation energies in both HSE06 and r²SCAN by 0.2, apart from two sites in Si₃N₄. Where we compared them, HSE06's gaps of such cells lay from about 1.5 eV under measured ones (SiO₂ and AlN) to about 1 over (Nb₂O₅), so whether a level near an edge is in a real film's gap isn't settled.", "check_against_measurements": "In HSE06, eleven vertical levels in amorphous oxides were 0.9 eV from measured absorption, photoemission and detrapping energies (root mean square), which misses our bar of 0.6, though an absorption also has the attraction that these leave out. The error in a change was 1.2 eV, against 2.1 for predicting none. HSE06's thermodynamic levels in two silicate glasses failed against redox potentials in melts: under 80% of pairs were in order, and changes were worse than predicting none. A melt compensates each charge and these cells don't, and the errors follow the defect's charge, by about 1 eV for each unit.", "definitions": "A level is the Fermi level at which two relaxed charges are equal in energy, whatever barrier lies between them. A vertical level keeps the atoms of its first charge, and has no attraction between electron and hole. Each method's edges are its own highest filled and lowest empty levels of the same cell with nothing added. They can be tail states, and they and the film's own traps can lie on the miscoordinated atoms that a fast quench leaves. U is the level at which a charge gains an electron less that at which it loses one. It is given only at sites where every carrier is on or beside the defect, and the spin on the Ga changes in both steps with no bond between anions made or broken, so its mean needn't be the difference of the mean levels. A carrier counts as spread if under about half of it lies in a sphere of 15 atoms' volume. So small a cell can't hold a shallow, hydrogen-like state. A state with no unpaired electron is spin-restricted. Each method has its own state of each charge, which is the lowest that it found, except that one with a spread carrier has to be 0.7 eV lower to count, and one with a carrier trapped elsewhere 0.5 eV. Charges that weren't tried can be lower, as the film itself can trap further carriers. A bond is any contact within 0.45 Å of the covalent radii's sum that no third atom bridges at over 80°. Formation energies have the Fermi level at the method's own valence edge, and exchange atoms with α-Ga and hcp Sc. They leave out what the glass itself gained, where undoing the defect shows a gain. If the Ga held all the change, its formal valence would be the charge plus 3. An atom's spin or share is that in its Voronoi cell.", "charges_tried": ["+1", "0", "−1", "−2"], "site": "4 of 6", "place_angstrom": [0.03, 7.37, 5.23], "bonds_of_the_Sc_that_was_there_in_r2scan": "O at 2.02, O at 2.06, O at 2.07, O at 2.09, O at 2.14, O at 2.14 Å", "the_host_cells_atoms_by_number_of_bonds_in_r2scan": {"O": {"3": 13, "4": 43, "5": 7}, "Sc": {"5": 8, "6": 32, "7": 2}}, "structure_before_relaxing_made_from_the_r2scan_host": {"lattice_angstrom": [[11.027, -0.122, -0.189], [-0.12, 10.62, 0.17], [-0.19, 0.171, 10.776]], "positions_angstrom": {"O1": [2.89, 3.08, 10.77], "O2": [1.71, 7.63, 6.31], "O3": [9.1, 9.19, 2.52], "O4": [2.95, 7.36, 9.34], "O5": [10.65, 0.15, 7.75], "O6": [8.34, 1.77, 1.38], "O7": [5.42, 10.42, 2.35], "O8": [5.38, 1.63, 0.07], "O9": [8.6, 3.64, 9.01], "O10": [4.48, 5.34, 0.27], "O11": [9.45, 4.36, 0.92], "O12": [4.14, 10.11, 10.25], "O13": [6.62, 3.95, 1.01], "O14": [6.63, 7.41, 5.62], "O15": [5.94, 8.07, 9.3], "O16": [0.76, 5.6, 4.47], "O17": [7.19, 2.51, 3.78], "O18": [2.58, 1.16, 2.16], "O19": [5.64, 10.41, 7.6], "O20": [5.43, 2.51, 8.28], "O21": [4.78, 2.36, 5.37], "O22": [0.58, 3.05, 1.67], "O23": [3.97, 7.84, 4.57], "O24": [7.42, 6.65, 0.58], "O25": [2.36, 10.09, 7.26], "O26": [10.72, 2.45, 6.21], "O27": [9.4, 1.03, 9.89], "O28": [2.3, 2.55, 6.88], "O29": [0.96, 5.65, 10.34], "O30": [1.84, 0.39, 9.85], "O31": [2.12, 5.39, 2.17], "O32": [0.4, 8.61, 9.09], "O33": [4.26, 7.55, 1.46], "O34": [9.73, 8.74, -0.01], "O35": [9.16, 7.34, 4.22], "O36": [3.1, 5.13, 5.84], "O37": [6.96, 10.06, 10.73], "O38": [10.52, 9.24, 5.62], "O39": [3.54, 4.68, 8.58], "O40": [1.35, 8.22, 3.77], "O41": [11.09, 0.06, 1.25], "O42": [9.83, 6.76, 6.66], "O43": [10.41, 6.72, 1.72], "O44": [6.25, 4.98, 9.05], "O45": [6.51, 7.95, 2.59], "O46": [0.88, 5.03, 7.56], "O47": [1.72, 0.42, 4.64], "O48": [4.54, 7.12, 7.3], "O49": [4.6, 2.7, 2.71], "O50": [0.0, 3.03, 9.31], "O51": [5.93, 4.58, 6.08], "O52": [9.88, 0.93, 3.95], "O53": [4.34, 10.42, 4.97], "O54": [9.8, 3.81, 3.63], "O55": [8.12, 8.81, 7.96], "O56": [1.45, 8.19, 0.75], "O57": [7.37, 5.39, 3.35], "O58": [1.94, 3.0, 3.96], "O59": [8.65, 4.44, 6.41], "O60": [4.61, 5.44, 3.57], "O61": [9.11, 6.43, 9.35], "O62": [7.87, 1.87, 6.7], "O63": [7.07, 10.08, 5.03], "Sc64": [2.46, 9.35, 9.08], "Sc65": [-0.14, 10.44, 10.15], "Sc66": [5.54, 8.98, 0.95], "Sc67": [8.99, 9.73, 4.45], "Sc68": [4.95, 6.31, 5.55], "Sc69": [5.68, 6.03, 1.89], "Sc70": [2.48, 6.34, 7.51], "Sc71": [3.37, 0.88, 0.34], "Sc72": [5.64, 3.76, 4.16], "Sc73": [2.7, 3.39, 2.0], "Sc74": [1.22, 3.93, 5.71], "Sc75": [6.25, 1.68, 1.88], "Sc76": [0.05, 4.94, 2.54], "Sc77": [2.6, 6.38, 3.9], "Sc78": [10.13, 2.63, 0.06], "Sc79": [8.93, -0.09, 0.85], "Sc80": [6.15, 0.87, 5.85], "Sc81": [5.58, 9.08, 4.0], "Sc82": [7.86, 8.22, 9.87], "Sc83": [9.63, 1.86, 7.99], "Sc84": [1.66, 4.04, 9.36], "Sc85": [8.2, 3.71, 2.39], "Sc86": [7.08, 3.67, 7.59], "Sc87": [2.77, 6.6, 0.54], "Sc88": [10.04, 8.7, 7.46], "Sc89": [0.25, 8.77, 2.19], "Sc90": [6.23, 8.53, 7.34], "Sc91": [-0.27, 7.25, 10.59], "Sc92": [9.09, 2.5, 4.99], "Sc93": [2.58, 9.24, 5.36], "Sc94": [3.46, 1.41, 4.06], "Sc95": [4.05, 3.46, 6.97], "Sc96": [4.89, 3.71, 10.18], "Sc97": [5.78, 0.57, 9.27], "Sc98": [9.92, 5.15, 7.85], "Sc99": [8.43, 7.24, 2.36], "Sc100": [8.11, 6.07, 5.29], "Sc101": [7.8, 5.11, 10.37], "Sc102": [4.82, 6.47, 9.22], "Sc103": [1.11, 0.87, 6.58], "Sc104": [0.62, 1.41, 3.02], "Ga105": [0.03, 7.37, 5.23]}}, "gap_in_hse06_ev": 5.51, "gap_in_r2scan_ev": 4.25, "levels": [{"charges": "+1/0", "above_valence_edge_in_hse06_ev": 0.59, "below_conduction_edge_in_hse06_ev": 4.92, "above_valence_edge_in_r2scan_ev": -0.03, "notes_on_hse06": ["Here the spin changes on the atoms beside the Ga, and hardly on the Ga itself."]}, {"charges": "0/−1", "above_valence_edge_in_hse06_ev": 5.14, "below_conduction_edge_in_hse06_ev": 0.37, "above_valence_edge_in_r2scan_ev": 4.17, "notes_on_hse06": ["Here a carrier lies mainly on the film's atoms beyond the defect's first neighbours at charge −1, in a trap that the film has anyway or that the defect made."]}, {"charges": "−1/−2", "above_valence_edge_in_hse06_ev": 4.97, "below_conduction_edge_in_hse06_ev": 0.54, "above_valence_edge_in_r2scan_ev": 4.24, "notes_on_hse06": ["Here a carrier lies mainly on the film's atoms beyond the defect's first neighbours at charge −1, in a trap that the film has anyway or that the defect made."]}, {"charges": "0/−2", "above_valence_edge_in_hse06_ev": 5.06, "below_conduction_edge_in_hse06_ev": 0.46, "above_valence_edge_in_r2scan_ev": 4.21}], "vertical_levels": [{"from_charge": "+1", "to_charge": "0", "above_valence_edge_in_hse06_ev": 2.1, "below_conduction_edge_in_hse06_ev": 3.42}, {"from_charge": "−2", "to_charge": "−1", "above_valence_edge_in_hse06_ev": 2.61, "below_conduction_edge_in_hse06_ev": 2.91}], "states_in_hse06": [{"charge": "+1", "unpaired_electrons": 1, "carriers": "on or beside the defect", "lowest_of_the_charges_tried_at_fermi_levels": "below 0.59 eV", "formation_energy_in_r2scan_ev": 4.29, "correction_included_in_hse06_ev": 0.03, "bonds_of_the_added_Ga": "O at 1.89, O at 1.90, O at 1.95, O at 2.02, O at 2.02, O at 2.16 Å", "atoms_with_most_spin": [{"atom": "O38", "spin": 0.69, "from_the_added_atom_angstrom": 2.2, "bonds": "Sc at 2.02, Sc at 2.06, Ga at 2.16 Å"}, {"atom": "O35", "spin": 0.24, "from_the_added_atom_angstrom": 1.9, "bonds": "Ga at 1.95, Sc at 2.04, Sc at 2.14, Sc at 2.40 Å"}], "other_minima": [{"uncorrected_energy_over_this_in_hse06_ev": -0.27, "unpaired_electrons": 1, "carriers": "some trapped elsewhere in the film"}, {"uncorrected_energy_over_this_in_hse06_ev": -0.17, "unpaired_electrons": 1, "carriers": "some trapped elsewhere in the film"}], "unpaired_electrons_tried_in_either_method": [1], "starts": {"HSE06": 4, "r²SCAN": 10}, "largest_force_ev_per_angstrom": 0.017, "relaxed_positions_of_atoms_that_moved_over_0.15_angstrom": {"O14": [6.75, 7.29, 5.71], "O35": [9.39, 7.47, 4.24], "O38": [10.36, 9.13, 5.49], "O42": [9.95, 6.71, 6.58], "O57": [7.58, 5.52, 3.32], "Sc67": [8.83, 9.8, 4.35], "Sc81": [5.46, 9.13, 3.91], "Sc100": [8.28, 6.1, 5.28], "Sc103": [1.22, 0.96, 6.68]}}, {"charge": "0", "unpaired_electrons": 0, "lowest_of_the_charges_tried_at_fermi_levels": "above 0.59 eV and below 5.06 eV", "formation_energy_in_r2scan_ev": 4.26, "bonds_of_the_added_Ga": "O at 1.92, O at 1.94, O at 1.99, O at 2.01, O at 2.05, O at 2.06 Å", "unpaired_electrons_tried_in_either_method": [0], "starts": {"HSE06": 1, "r²SCAN": 9}, "largest_force_ev_per_angstrom": 0.018, "relaxed_positions_of_atoms_that_moved_over_0.15_angstrom": {"O35": [9.33, 7.34, 4.18]}}, {"charge": "−1", "unpaired_electrons": 1, "carriers": "some trapped elsewhere in the film", "formation_energy_in_r2scan_ev": 8.43, "correction_included_in_hse06_ev": 0.13, "bonds_of_the_added_Ga": "O at 1.92, O at 1.94, O at 1.99, O at 2.01, O at 2.06, O at 2.06 Å", "atoms_with_most_spin": [{"atom": "Sc97", "spin": 0.36, "from_the_added_atom_angstrom": 7.9, "bonds": "O at 2.02, O at 2.10, O at 2.10, O at 2.18, O at 2.31 Å"}, {"atom": "Sc83", "spin": 0.18, "from_the_added_atom_angstrom": 6.3, "bonds": "O at 2.02, O at 2.08, O at 2.15, O at 2.24, O at 2.28, O at 2.30 Å"}], "other_minima": [{"uncorrected_energy_over_this_in_hse06_ev": 0.71, "unpaired_electrons": 1, "carriers": "on or beside the defect"}], "unpaired_electrons_tried_in_either_method": [1], "starts": {"HSE06": 3, "r²SCAN": 16}, "largest_force_ev_per_angstrom": 0.023, "relaxed_positions_of_atoms_that_moved_over_0.15_angstrom": {"O14": [6.75, 7.28, 5.72], "O27": [9.56, 1.04, 9.99], "O35": [9.34, 7.33, 4.2], "Sc97": [5.86, 0.7, 9.17], "Sc100": [8.27, 6.06, 5.28]}}, {"charge": "−2", "unpaired_electrons": 0, "carriers": "on or beside the defect", "lowest_of_the_charges_tried_at_fermi_levels": "above 5.06 eV", "formation_energy_in_r2scan_ev": 12.67, "correction_included_in_hse06_ev": 0.34, "bonds_of_the_added_Ga": "O at 2.00, O at 2.10, O at 2.13, Sc at 2.82 Å", "other_minima": [{"uncorrected_energy_over_this_in_hse06_ev": 0.23, "unpaired_electrons": 0}, {"uncorrected_energy_over_this_in_hse06_ev": 0.32, "unpaired_electrons": 2, "carriers": "some trapped elsewhere in the film"}], "unpaired_electrons_tried_in_either_method": [0, 2], "starts": {"HSE06": 3, "r²SCAN": 21}, "largest_force_ev_per_angstrom": 0.044, "relaxed_positions_of_atoms_that_moved_over_0.15_angstrom": {"O1": [2.73, 2.88, 10.62], "O2": [2.11, 7.45, 5.88], "O3": [8.13, 9.59, 2.57], "O4": [2.86, 7.28, 9.21], "O5": [10.79, 0.2, 7.92], "O6": [8.25, 1.89, 1.32], "O7": [5.35, 10.4, 2.05], "O9": [8.36, 3.57, 9.27], "O10": [4.04, 4.79, 0.79], "O11": [9.37, 4.51, 1.03], "O13": [6.59, 4.16, 1.05], "O14": [7.1, 6.92, 6.12], "O15": [6.05, 8.2, 9.03], "O19": [5.64, 10.49, 7.47], "O23": [4.94, 8.26, 5.21], "O24": [7.46, 6.85, 0.49], "O25": [2.36, 9.89, 7.24], "O27": [9.66, 1.1, 10.06], "O30": [1.84, 0.19, 10.05], "O31": [2.0, 5.41, 2.27], "O33": [4.66, 7.18, 0.51], "O34": [9.59, 8.74, 0.14], "O35": [8.88, 7.62, 4.08], "O36": [3.13, 4.93, 5.85], "O37": [7.0, 10.17, 10.55], "O38": [10.53, 9.69, 5.76], "O40": [2.63, 8.21, 3.43], "O41": [11.07, -0.35, 1.66], "O42": [10.16, 6.85, 6.43], "O43": [10.48, 6.84, 1.84], "O44": [6.13, 5.07, 9.19], "O45": [6.23, 7.8, 2.49], "O47": [1.86, 0.28, 4.57], "O48": [4.57, 6.89, 7.3], "O50": [-0.23, 3.36, 9.18], "O51": [5.88, 4.4, 6.16], "O52": [9.86, 1.09, 3.85], "O53": [4.57, 10.63, 4.65], "O54": [9.55, 4.07, 3.81], "O55": [8.26, 8.96, 7.84], "O56": [1.55, 8.04, 0.74], "O57": [7.13, 5.23, 3.52], "O59": [8.76, 4.48, 6.58], "O60": [4.55, 5.57, 3.68], "O63": [7.21, 10.01, 5.21], "Sc65": [-0.13, 10.33, 10.27], "Sc66": [5.68, 8.87, 0.71], "Sc68": [5.3, 6.3, 5.59], "Sc70": [2.61, 6.28, 7.38], "Sc73": [2.71, 3.45, 1.83], "Sc77": [2.6, 6.22, 4.09], "Sc78": [9.99, 2.82, 0.02], "Sc81": [5.9, 9.31, 3.77], "Sc82": [7.91, 8.31, 9.68], "Sc87": [2.73, 6.42, 0.51], "Sc89": [0.9, 8.62, 2.52], "Sc90": [6.39, 8.63, 7.01], "Sc91": [-0.31, 7.25, 10.75], "Sc93": [3.03, 9.2, 5.28], "Sc98": [10.07, 5.28, 7.82], "Sc99": [8.47, 7.63, 2.16], "Sc100": [8.46, 5.97, 5.11], "Sc102": [4.86, 6.68, 9.23], "Sc103": [1.09, 0.67, 6.49], "Ga105": [0.2, 7.52, 5.02]}}]}